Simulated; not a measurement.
{"formula": "Sr13Al6Ge8O", "space_group": "C2/m", "property": "band gap", "method": {"name": "HSE06, without phonons or spin–orbit coupling", "program": "dft", "known_error": "In our tests HSE06 closed several narrow gaps, of up to 0.3 eV, and an optical one of 0.75 eV. A zero can also be false where the real crystal has a lower symmetry."}, "notes": ["The calculation keeps the crystal's symmetry, so it could miss a gap that needs orbitals or charges to order, or atoms to pair."], "values": {"band_gap_eV": 0.0}, "structure": {"cell": {"a": 22.933, "b": 4.846, "c": 17.627, "beta": 125.3}, "sites": [["Sr", "2a", 0, 0, 0], ["Sr", "4i", 0.3059, 0, 0.3524], ["Sr", "4i", 0.3062, 0, 0.1088], ["Sr", "4i", 0.3157, 0, 0.6096], ["Sr", "4i", 0.3476, 0, 0.8845], ["Sr", "4i", 0.4974, 0, 0.1397], ["Sr", "4i", 0.4984, 0, 0.3793], ["Al", "4i", 0.0654, 0, 0.3081], ["Al", "4i", 0.0687, 0, 0.5519], ["Al", "4i", 0.0722, 0, 0.7952], ["Ge", "4i", 0.1308, 0, 0.2328], ["Ge", "4i", 0.1332, 0, 0.9671], ["Ge", "4i", 0.14, 0, 0.4841], ["Ge", "4i", 0.1459, 0, 0.7297], ["O", "2b", 0, 0.5, 0]], "relaxed_in": "r²SCAN", "starting_structure": "a guess, made by putting other elements into another crystal's structure, and relaxing or resizing it with learned potentials"}, "ground_state": {"method": "r²SCAN", "program": "dft", "energy_above_hull_meV_per_atom": 0, "band_gap_eV": 0.0, "magnetic_order": "none"}, "run_times": {"this_property": ["HSE06 single point with band energies (28 atoms, 12 k-points, bands at 6 k-points): 56 s on 32 vCPUs (Intel Xeon)."]}}